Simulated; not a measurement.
{"formula": "La4Ni3O10", "space_group": "Cmce", "property": "a calculation that gave no result", "of": "relaxed structure and ground state", "method": {"name": "vdW-DF2", "program": "VASP 6.6.1", "in_general": "The crystal is relaxed with density functional theory in VASP, a plane-wave PAW code, using vdW-DF2, a nonlocal van der Waals functional, with spin. DFT starts from a learned potential's guess (PET-MAD or PET-OMat) where that lies near the starting structure, and from the starting structure too where the guess goes far. A few collinear magnetic orders are tried wherever a moment survives, and the relaxation keeps the starting symmetry unless such an order lowers it. All this is at 0 K, for perfectly ordered crystals, without zero-point energy, spin–orbit coupling or a Hubbard U. VASP gives the energies, forces and stresses, and our own optimiser moves the atoms and the cell, with the stress corrected for the finite cutoff."}, "notes": ["Its times may leave out other runs that it had begun."], "structure": {"relaxed_in": null, "starting_structure": "a measured one from the Crystallography Open Database", "before_relaxation": {"space_group": "Cmce", "cell": {"a": 5.413, "b": 27.96, "c": 5.462}, "sites": [["La", "8f", 0, 0.0674, 0.4985], ["La", "8f", 0, 0.1997, 0.4908], ["Ni", "4a", 0, 0, 0], ["Ni", "8f", 0, 0.138, 0.9963], ["O", "8e", 0.25, 0.0057, 0.25], ["O", "8e", 0.25, 0.1338, 0.25], ["O", "8e", 0.25, 0.3549, 0.25], ["O", "8f", 0, 0.0689, 0.9553], ["O", "8f", 0, 0.2147, 0.0301]]}}, "notes_on_the_results": {"notes": ["It was stopped before it finished."]}, "run_times": {"this_calculation": ["The learned potential PET-OMat, first guess at the structure, which DFT may not use (34 atoms): 14 s on 4 vCPUs (AMD EPYC).", "VASP, vdW-DF2 single point, 39 runs: from 8.3 min (34 atoms, 30 k-points, light settings) to 8.4 h (68 atoms, 24 k-points, spin-polarised, light settings) on 32 vCPUs, summing to 73 h.", "The learned potential PET-OMat, finite-difference Hessian to precondition DFT's relaxation, 5 runs (34 atoms): 10 to 16 s each on 4 vCPUs (AMD EPYC), summing to 64 s.", "VASP, vdW-DF2 relaxation, 4 runs (34 atoms, spin-polarised): from 66 min (100 k-points, 3 steps) to 7.3 h (60 k-points, 7 steps) on 32 vCPUs, summing to 14 h.", "VASP, vdW-DF2 single point, unfinished, 3 runs (68 atoms, spin-polarised, light settings): from 10 h (24 k-points) to 10 h (30 k-points) on 32 vCPUs (AMD EPYC), summing to 30 h.", "VASP, vdW-DF2 relaxation, unfinished (34 atoms, 100 k-points, spin-polarised): 5.0 h on 32 vCPUs (Intel Xeon).", "VASP, vdW-DF2 single point, with its SCF unconverged, 2 runs (34 atoms, 30 k-points, spin-polarised, light settings): 1.9 to 2.2 h each on 32 vCPUs (AMD EPYC).", "VASP, check of an input that wasn't run, unfinished: 2 s on 32 vCPUs (AMD EPYC).", "Together these used 4028 vCPU-hours."]}}